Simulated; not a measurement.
{"formula": "ScMg2Ag", "space_group": "Cmcm", "property": "Bader charges", "method": {"name": "r²SCAN, with Bader's analysis of the density", "program": "our DFT code", "known_error": "In our tests on over 100 crystals, our DFT code's and VASP's mean charges of an element differed by 0.01 e in the median, and by about 0.3 e at most, in perchlorates, where our DFT code's match a calculation with all the electrons."}, "notes": ["A Bader charge is not an oxidation state: in a salt it's usually smaller, and in an alloy it also counts how the atoms share the space.", "Our own script averages the atoms' charges, and gives any maximum of the density on a bond between two like atoms of a non-metal or metalloid to those atoms.", "Electrons between the atoms, as in an electride, count as an atom's unless the density has a maximum there."], "caution": "Some of these results are doubtful; see the notes after them.", "structure": {"cell": {"a": 3.533, "b": 10.863, "c": 8.846}, "sites": [["Sc", "4c", 0, 0.0503, 0.25], ["Mg", "8f", 0, 0.3637, 0.0416], ["Ag", "4c", 0, 0.7599, 0.25]], "relaxed_in": "r²SCAN", "starting_structure": "a calculated one from the Alexandria database"}, "values": {"mean_charges_e": {"Sc": 1.29, "Mg": null, "Ag": -3.06}, "mean_basin_volumes_Å3": {"Sc": 15.6, "Mg": 11.1, "Ag": 43.3}, "electrons_outside_the_atoms_per_formula_unit": null}, "ground_state": {"method": "r²SCAN", "program": "our DFT code", "energy_above_hull_meV_per_atom": 12, "magnetic_order": "none"}, "notes_on_the_results": {"notes": ["The density has maxima away from the nuclei, whose 0.38 electrons per formula unit belong to no atom.", "Some are so faint that a small change of the density could remove them. Mg has +1.08 e with them and about +0.89 without, so its charge is not settled.", "The basins leave out 4% of the cell, where the density is under 0.001 electrons per bohr³ or belongs to no atom."]}, "run_times": {"this_property": ["Our DFT code, r²SCAN single point with Bader charges (8 atoms, 576 k-points): 45 s on 4 vCPUs (Intel Xeon)."]}}